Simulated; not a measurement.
{"formula": "Sr2TiO4", "space_group": "I4/mmm", "property": "point defect", "of": {"defect": "interstitial Ti"}, "method": {"name": "HSE06 supercell at one k-point, with the atoms held where r²SCAN left them after a search in PBEsol, and corrected for its size", "program": "VASP 6.6.1, with our DFT code for the band gap and the permittivities, and pydefect 0.10.1 for the correction", "known_error": "This sort of defect wasn't checked systematically, but donors' levels deeper than 0.1 eV were 0.3 eV from measured ones on average, and anion vacancies' 0.5 eV."}, "notes": ["Charges from +4 to +2 were calculated, in a supercell of 63 atoms whose images lie 10.4 Å apart. There, at one mean-value k-point, away from Γ, VASP relaxed six defect structures with PBEsol, and then, with r²SCAN, the best at each charge that the defect held. A relaxation stops, often at its first step in the second functional, once it is predicted to gain under 4 meV more in the first or 8 meV in the second, and that gain is counted. One that runs out of steps may have up to 50 meV left. The size correction (after Kumagai and Oba) uses a static permittivity of 19 to 80 by axis.", "Where Ti has a partly filled d or f shell, its levels are less sure, since its structures and spins are r²SCAN's, and a hybrid too can misplace such a shell.", "Only its likeliest places were calculated, so a lower one may have been missed. Only the nearest neighbours are listed, so longer bonds may be left out.", "A shallow level's depth isn't the hybrid's own, since the model takes its mass and permittivity from the study in r²SCAN. In such a compound of Ti, HSE06's gap may be too wide as well as too narrow, and the levels' depths err with it.", "The remaining notes are on the crystal's structure and ground state.", "The gap in r²SCAN is typically 20 to 30% too narrow, by our tests."], "caution": "The crystal's structure or ground state is in some doubt; see the notes after the results.", "structure": {"cell": {"a": 3.889, "c": 12.584}, "sites": [["Sr", "4e", 0, 0, 0.3547], ["Ti", "2a", 0, 0, 0], ["O", "4c", 0, 0.5, 0], ["O", "4e", 0, 0, 0.1579]], "relaxed_in": "r²SCAN", "starting_structure": "a measured one from the Crystallography Open Database"}, "values": {"host_band_gap_eV": 3.52, "stable_charges": null, "transition_levels": [{"charges": "+4/+3", "above_valence_band_eV": 3.46, "below_conduction_band_eV": 0.06, "kind": "shallow donor"}, {"charges": "+3/+2", "above_valence_band_eV": null, "below_conduction_band_eV": null}, {"charges": "+2/+1", "above_valence_band_eV": null, "below_conduction_band_eV": null}, {"charges": "+1/0", "above_valence_band_eV": null, "below_conduction_band_eV": null}]}, "ground_state": {"method": "r²SCAN", "program": "our DFT code", "energy_above_hull_meV_per_atom": 0, "magnetic_order": "none"}, "notes_on_the_results": {"notes": ["VASP then ran HSE06 on three of the defect's structures and on the perfect cell, with the atoms held. Those are the states that were stable in r²SCAN or might become so, and the hybrid hasn't tested any other charge. The valence-band top is the perfect cell's highest level, moved by r²SCAN's step from its k-point to the true top, and the gap of 3.5 eV is HSE06's by our DFT code.", "As the Fermi level rises through the gap, the defect's charge seems to go from +4 to +3, then +2, then +1, then 0. (+4/+3) is shallow: no deeper state of its electron was found, and a hydrogen-like model with a calculated band mass of 0.66 free-electron masses binds it by roughly 0.058 eV. (+3/+2) isn't settled: at a charge of +2, its electron might trap itself in so polar a crystal, and no distortion that would trap it was calculated. (+2/+1) isn't settled: at a charge of +2, its electron might trap itself in so polar a crystal, and no distortion that would trap it was calculated. (+1/0) isn't settled: at a charge of +1, a further electron may well be held like the one before it, but this method can't show by how much. It isn't known whether the defect can turn negative.", "Counting from the valence-band top, the study from r²SCAN's energies, in the same gap, has (+4/+3) shallow, about 0.058 eV from the conduction-band bottom by a hydrogen-like model; (+3/+2) not settled; (+2/+1) not settled; (+1/0) not settled. Not all of that study's levels are settled.", "At a charge of +4, it has 4 O at 1.83 Å.", "The remaining notes are on the crystal's structure and ground state.", "Learned potentials relaxed some other structures of this formula and put them higher, and DFT didn't calculate them, so one may still be lower."]}, "run_times": {"this_property": ["Our DFT code, r²SCAN single point (7 atoms, 100 k-points): 4 s on 4 vCPUs (Intel Xeon 6975P-C).", "Our DFT code, HSE06 single point with band energies (7 atoms, 147 k-points, bands at 4 k-points): 29 s on 16 vCPUs (AMD EPYC).", "Our DFT code, r²SCAN single point with band energies (7 atoms, 243 k-points, bands at 4 k-points): 5 s on 4 vCPUs (AMD EPYC).", "Our DFT code, r²SCAN DFPT Γ-point phonons, permittivity and Born charges with their ground state (7 atoms, 147 k-points, further k-points of its own for the field's response): 22 s on 4 vCPUs (Intel Xeon 6975P-C).", "pydefect, finite-size charge corrections, 14 runs: 2 to 4 s each on 4 vCPUs (AMD EPYC), summing to 36 s.", "Its runs, timed or not, include those on the perfect crystal, and the semilocal search for the defect's structures."]}}